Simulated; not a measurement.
{"formula": "Co2Ge3Te3", "space_group": "R-3", "property": "point defect", "of": {"defect": "interstitial H"}, "method": {"name": "r²SCAN supercell at one k-point, searched from several starting structures in PBEsol, corrected for its size, and set against HSE06's band edges", "program": "VASP 6.6.1, with our DFT code for the band edges and the permittivity, and pydefect 0.10.1 for the correction", "known_error": "Hydrogen's levels were 0.07 eV from measured ones on average in eight semiconductors; formation energies were 0.5 eV off for Schottky and Frenkel pairs, nearly all in halides, and a like calculation of neutral oxygen vacancies was 0.8 eV off."}, "notes": ["H₂ is taken as no richer than at 1000 K and 1 bar, and all else is at 0 K.", "Only its likeliest places were calculated, so a lower one may have been missed. Only the nearest neighbours are listed, so longer bonds may be left out. HSE06 may make the gap of a non-magnetic compound of Co far too wide, as it does pyrite's by over 1 eV, so levels may lie nearer one edge or both than is given. The edges' error also passes into the formation energies of charged states, and of those with a shallow or localised carrier."], "caution": "The crystal's structure or ground state is in some doubt; see the notes after the results.", "values": {"host_band_gap_eV": 1.1, "stable_charges": [1, -1], "transition_levels": [{"charges": "+1/-1", "above_valence_band_eV": 0.5, "below_conduction_band_eV": 0.6}], "formation_energy_with_fermi_level_at_valence_band_top_eV": {"+1": 0.81, "-1": 1.81}, "formation_energy_with_fermi_level_in_mid_gap_eV": 1.26, "growth_for_these_energies": {"favours_the_defect": "most", "chemical_potentials_from_elements_at_0_K_eV": {"H": -0.71}, "in_equilibrium_with": ["H₂ gas at 1000 K and 1 bar"]}}, "structure": {"cell": {"a": 12.328, "c": 15.104}, "sites": [["Co", "6c", 0, 0, 0.2444], ["Co", "18f", 0.0013, 0.499, 0.2472], ["Ge", "18f", 0.0052, 0.8407, 0.1609], ["Ge", "18f", 0.0509, 0.782, 0.4488], ["Te", "18f", 0.018, 0.1791, 0.3344], ["Te", "18f", 0.0545, 0.601, 0.6014]], "relaxed_in": "r²SCAN", "starting_structure": "a calculated one from the Materials Project"}, "ground_state": {"method": "r²SCAN", "program": "our DFT code", "energy_above_hull_meV_per_atom": 0, "magnetic_order": "none"}, "notes_on_the_results": {"notes": ["Charges from +1 to −1 were calculated, in a supercell of 64 atoms whose images lie 12.3 Å apart. There, at one mean-value k-point, away from Γ, VASP relaxed 14 defect structures with PBEsol, and then, with r²SCAN, the best at each charge that the defect held. A relaxation stops, often at its first step in the second functional, once it is predicted to gain under 4 meV more in the first or 8 meV in the second, and that gain is counted. One that runs out of steps may have up to 50 meV left. The size correction (after Kumagai and Oba) uses a static permittivity of 30.", "Aligned by the mean electrostatic potential, HSE06's valence-band top lies 0.13 eV below r²SCAN's, and its conduction-band bottom 0.28 eV above r²SCAN's, whose gap is 0.68 eV with the supercell's settings. These values leave out spin–orbit coupling, which narrows the ground state's gap by 0.02 eV. Unless it is said below, a deep level stays put while those edges move, so its depth changes by that edge's shift.", "The level (+1/−1) takes more than one electron at once (negative U), and there the charge 0 lies 0.50 eV higher by a hydrogen-like estimate.", "At a charge of +1, it has 1 Co at 1.51 Å. At a charge of −1, it has 1 Ge at 1.58 Å, and one Ge atom has moved 0.8 Å towards it.", "The remaining notes are on the crystal's structure and ground state.", "Without spin–orbit coupling, a narrow gap in r²SCAN of a compound of Sb, Te, Hg or Tl can be too wide as well as too narrow."]}, "run_times": {"this_property": ["Our DFT code, HSE06 single point with band energies (32 atoms, 3×3×3 k-mesh, bands at 4 k-points): 8.6 min on 32 vCPUs (AMD EPYC).", "Our DFT code, HSE06 single point (32 atoms, 3×3×3 k-mesh): 4.8 min on 32 vCPUs (AMD EPYC).", "Our DFT code, r²SCAN single point with band energies (32 atoms, 32 k-points, bands at 4 k-points): 13 s on 16 vCPUs (AMD EPYC).", "Our DFT code, r²SCAN DFPT Γ-point phonons, permittivity and Born charges with their ground state (32 atoms, 54 k-points, further k-points of its own for the field's response): 16 min on 16 vCPUs (AMD EPYC).", "pydefect, finite-size charge corrections, 14 runs: 2 to 3 s each on 4 vCPUs (AMD EPYC), summing to 32 s.", "Its runs, timed or not, include those on the perfect crystal, and any on an element, but not those behind its hull of competing phases."]}}